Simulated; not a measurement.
{"formula": "LaNiRh2Ga4", "space_group": "R-3m", "property": "orbital make-up of the electronic states", "method": {"name": "r²SCAN, with Löwdin's projections of the states", "program": "our DFT code", "known_error": "In our tests on 61 crystals, our DFT code and VASP agreed within 0.05 eV on a centre and 1 point on a share nine times in ten, but another choice of orbitals often changes a share by 10 to 60% of itself, and typically moves a centre by 0.1 eV, or by 0.3 for an early metal's d and 0.7 for a metal's p."}, "notes": ["Our DFT code projects the states on free atoms' orbitals, made orthogonal by Löwdin's method, and our own script averages over energy, so counts and shares are approximate.", "A shell's centre is the mean energy of the middle 80% of its filled states, over all its element's atoms, and its marks are the means around their 10% and 90% points. Its count includes its share of the bonds, so a formally empty shell has one too.", "Energies are from the Fermi level, and states are counted down to −12 eV, or −17 for La 5d, Ga 4s and Ga 4p. A shell may have gaps between its marks, so its centre is a mean and needn't be a level. Weight in a distant band can pull a mark far out, and the centre too.", "Densities of states are of both spins, and are converged to about 5%, except beside narrow peaks and in dips. Those at the Fermi level are averaged over about 0.1 eV, so beside a steep edge they take in its tail.", "The rest of the states lies in shells that aren't named, such as most elements' outer s, or in no orbital, as between the atoms. Most metals' empty p shells aren't projected on, so their neighbours' counts and shares take in part of that weight.", "The d shell of La is wide enough to take in part of the neighbours' states, so its weight in the filled states and at the Fermi level can be too high.", "The f shell of La is empty in the free atom, so its count is mixed in from other states, and its weight in the filled states and at the Fermi level depends much on the projection."], "values": {"filled_shells": {"La 5d": {"electrons_per_atom": 2.1, "centre_eV": -2.02, "lower_mark_eV": -6.2, "upper_mark_eV": -0.4}, "La 4f": {"electrons_per_atom": 0.1, "centre_eV": -1.38, "lower_mark_eV": -4.4, "upper_mark_eV": -0.1}, "Ni 3d": {"electrons_per_atom": 8.9, "centre_eV": -2.12, "lower_mark_eV": -3.7, "upper_mark_eV": -1.1}, "Rh 4d": {"electrons_per_atom": 8.4, "centre_eV": -2.81, "lower_mark_eV": -5.1, "upper_mark_eV": -1.2}, "Ga 4s": {"electrons_per_atom": 1.1, "centre_eV": -7.07, "lower_mark_eV": -9.6, "upper_mark_eV": -3.1}, "Ga 4p": {"electrons_per_atom": 2.1, "centre_eV": -3.62, "lower_mark_eV": -8.0, "upper_mark_eV": -0.8}}, "states_at_the_fermi_level_per_eV_per_atom": 0.45, "mean_states_per_eV_per_atom_in_ranges_from_the_fermi_level": {"−1.5 to 0 eV": 0.59, "−0.3 to 0 eV": 0.4, "0 to 0.3 eV": 0.46, "0 to 1.5 eV": 0.46}, "shares_at_the_fermi_level_percent": {"Rh 4d": 30, "Ga 4p": 28, "La 5d": 15, "Ni 3d": 13, "Ga 4s": 5, "La 4f": 4, "the rest": 5}, "states_at_the_fermi_level_per_eV_per_atom_of_its_element": {"La 5d": 0.54, "La 4f": 0.13, "Ni 3d": 0.46, "Rh 4d": 0.54, "Ga 4s": 0.043, "Ga 4p": 0.25}}, "structure": {"cell": {"a": 4.196, "c": 26.7}, "sites": [["La", "3a", 0, 0, 0], ["Ni", "3b", 0, 0, 0.5], ["Rh", "6c", 0, 0, 0.227], ["Ga", "6c", 0, 0, 0.1326], ["Ga", "6c", 0, 0, 0.4068]], "relaxed_in": "r²SCAN", "starting_structure": "a calculated one from the Alexandria database"}, "ground_state": {"method": "r²SCAN", "program": "our DFT code", "energy_above_hull_meV_per_atom": 58, "magnetic_order": "none"}, "notes_on_the_results": {"notes": ["Within 1.5 eV of the Fermi level the density of states, per eV and atom and averaged over about 0.1 eV, is highest (0.94) at −1.35 eV. Within 1.5 eV of the Fermi level it is lowest (0.31) at the upper end of that range."]}, "run_times": {"this_property": ["Our DFT code, r²SCAN single point with density of states (8 atoms, 10×10×10 k-mesh, 18×18×18 k-mesh for the density of states): 36 s on 16 vCPUs (AMD EPYC)."]}}